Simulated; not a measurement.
{"formula": "MgUCl6", "space_group": "C2/m", "property": "magnetic ground state among collinear orders", "method": {"name": "r²SCAN+rVV10", "program": "dft", "known_error": "On compounds of Ce, Yb and the actinides in our tests, it told rightly whether a magnet has a net moment or is an antiferromagnet in 29 of 41, and gave moments to 30 of 43 that have no magnetic order. Its competing phases and elements may have used any of our builds. Put on one zero, their energies agreed within 0.13 meV per atom in nine of ten, but about one magnetic run in fifty ended in another state."}, "notes": ["The moments are spins alone, and a site's is that within a sphere whose radius is about 0.4 of its atom's shortest bond.", "A partly filled 5f shell has several states in r²SCAN, and a calculation can end in one that is up to 0.1 eV per atom above the lowest, with another gap and another ranking of the magnetic orders. In our tests against measurement, r²SCAN bound uranium's fluorides and chlorides too strongly, by 0.06 to 0.24 eV per atom, and most at its highest valences.", "The moments on uranium are the spins alone, without the orbital moment, which opposes the spin and is usually as large or larger. The real moments on uranium, and their order, may be quite different, or they may vanish.", "r²SCAN puts the filled 5f levels of uranium too high and the empty ones too low, so the real gap may be much wider than r²SCAN's, as it was by 1.5 to 2 eV in our tests of three dioxides."], "caution": "Some of these results are doubtful; see the notes after them.", "values": {"magnetic_order": "ferromagnetic", "kind_of_order_is_decided_in_this_method": false, "net_moment_μB_per_formula_unit": 2.0, "magnetisation_T": 0.11, "site_moments_μB": {"U": 1.87}, "list_of_orders": [{"order": "spins opposed in half of the U–U pairs at 6.33 Å and half at 6.37 Å", "energy_meV_per_magnetic_atom": -5.8}, {"order": "spins opposed in half of the U–U pairs at 6.33 Å and all at 6.37 Å", "energy_meV_per_magnetic_atom": -5.6}, {"order": "parallel spins", "energy_meV_per_magnetic_atom": 0}, {"order": "spins opposed in all of the U–U pairs at 6.33 Å and none at 6.37 Å", "energy_meV_per_magnetic_atom": 0.0}]}, "structure": {"cell": {"a": 6.419, "b": 10.882, "c": 6.355, "beta": 107.05}, "sites": [["Mg", "2a", 0, 0, 0], ["U", "2d", 0, 0.5, 0.5], ["Cl", "4i", 0.249, 0, 0.756], ["Cl", "8j", 0.2327, 0.1587, 0.2396]], "relaxed_in": "r²SCAN+rVV10", "starting_structure": "a calculated one from the Alexandria database"}, "ground_state": {"method": "r²SCAN+rVV10", "program": "dft", "energy_above_hull_meV_per_atom": 57}, "notes_on_the_results": {"notes": ["By their coarse meshes of k-points, the list's energies can be several meV off.", "The magnetic order is undecided, since the lowest states are too close to rank with confidence. One of them has opposed spins and no net moment, and the values are for another.", "This is the lowest state found from 12 collinear starts. The list's distances and energies, per U, are from rougher runs with fewer k-points, on the structure relaxed from parallel spins. With the two compared states relaxed and with the full k-points, the best other state lies 0.3 meV per U higher. The gap depends on the order: in r²SCAN+rVV10 and on the same k-points, another state, with opposed spins and no net moment, has a gap that is 0.06 eV wider. The list leaves out further states, from +0.2 up.", "Its bands and formation energy have no values with spin–orbit coupling, since the further runs for that didn't find the crystal's gap again, even without the coupling.", "The sizes of their spin moments in μB with the coupling, and in brackets without it, are: U 1.74 (1.86), net 1.89 (2.00) per formula unit."]}}